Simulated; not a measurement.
{"series": "The residual resistivity of Al (fcc) with P on sites of Al", "what_changes": "their number", "about": "These values are gathered from the members' own records, and the series may have further members that aren't given here. A pair of members is compared in the methods that have both. The methods disagree on it if two put it in opposite orders, each by more than any stated margin, and it's otherwise too close to tell if one is within that margin. Signs are counted likewise. A percentage is null where the mean size is within the margin. Agreement between methods doesn't show that they're right.", "quantities": [{"quantity": "the residual resistivity, in µΩ·cm", "methods_and_checks": ["The Kubo–Greenwood formula on plane-wave DFT in VASP, with our own extrapolation from an added scattering rate η to none, in three random supercells of about 200 sites, with their atoms at rest after relaxations by a learned potential and then PBEsol. The cells' scatter leaves a value unsure by several per cent or more, in all the methods alike, so close members' order is unsure. We didn't calculate whether a crystal would hold so much disorder. We compared about 680 of our results with about 3 defects for each 100 sites, in PBEsol, with the dilute limit by another method and program, which they needn't match exactly. In hosts with ample carriers, about 530 defects with no spin gave a median of 0.99 times that limit, with four fifths between 0.78 and 1.22 times, and all between 0.3 and 2.5. Another 70 weak scatterers, whose limit is under 5 µΩ·cm, gave 0.8 to 2.3 times, and 34 that were run with spin 0.2 to 1.9. In semimetals and other hosts with few carriers, 46 gave 0.1 to 3.3 times. That leaves out the cases that we call unresolved and ten whose guests lay in another place, and no larger amount was compared. The functionals share these errors, so their spread is no bound on them. This method narrowly passed its lab check on crystals. r²SCAN (or PBEsol, for three with moments) was off by a factor of 1.32 on average, where our limit for passing is 1.35, against the measured residual resistivities of 21 crystals with 2 to 26% of vacancies or solutes. It gave 0.6 to 1.3 times the measured value, but 3.5 times for one nitride whose perfect crystal is unstable. It put in the right order all ten pairs that differ only in amount, and whose measured values differ by over 20%. None had interstitials or exchanged atoms, and none was of NiAl, TiN, Ru, Mo, Rh or Ir."], "members": [{"member": "2.9 for each 100 of all its sites", "r²SCAN": 6.7, "PBEsol": 5.9, "LDA": 5.7}, {"member": "5.8 for each 100 of all its sites", "r²SCAN": 13.3, "PBEsol": 11.6, "LDA": 11.3}, {"member": "12.0 for each 100 of all its sites", "r²SCAN": 29.3, "PBEsol": 26.1, "LDA": 25.8}], "agreement": {"margin": 2.0, "all methods": {"on_each_member's_sign": {"agree": 3, "disagree": 0}, "on_each_pair's_order": {"agree": 3, "disagree": 0}}, "PBEsol against r²SCAN": {"on_each_member's_sign": {"agree": 3, "disagree": 0}, "on_each_pair's_order": {"agree": 3, "disagree": 0}, "mean_difference": -1.9, "mean_absolute_difference_as_percent_of_the_mean_size": 11.6, "mean_absolute_difference_in_changes_between_members_as_percent_of_their_mean_size": 10.6}, "LDA against r²SCAN": {"on_each_member's_sign": {"agree": 3, "disagree": 0}, "on_each_pair's_order": {"agree": 3, "disagree": 0}, "mean_difference": -2.17, "mean_absolute_difference_as_percent_of_the_mean_size": 13.2, "mean_absolute_difference_in_changes_between_members_as_percent_of_their_mean_size": 11.1}}}]}